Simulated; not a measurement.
{"formula": "Rb3Tl2I5", "space_group": "C2/m", "property": "band gap", "method": {"name": "HSE06, without phonons or spin–orbit coupling, but for the values that name the coupling", "program": "dft", "known_error": "In our tests on ten halides of Tl or Pb, HSE06 without spin–orbit coupling missed the measured gap by 0.3 eV on average, either way."}, "notes": ["The change that spin–orbit coupling makes to the gap is from HSE06 made self-consistent with it.", "In our tests on five halides of Tl or Pb, HSE06's gap with the coupling was 0.4 to 1.0 eV narrower than the measured one.", "Coordinates of k are in the reciprocal axes of the conventional cell."], "structure": {"cell": {"a": 16.777, "b": 5.072, "c": 12.377, "beta": 119.38}, "sites": [["Rb", "2a", 0, 0, 0], ["Rb", "4i", 0.2038, 0, 0.7958], ["Tl", "4i", 0.4021, 0, 0.5961], ["I", "2c", 0, 0, 0.5], ["I", "4i", 0.1962, 0, 0.3111], ["I", "4i", 0.402, 0, 0.1075]], "relaxed_in": "r²SCAN+rVV10", "starting_structure": "a calculated one from the Alexandria database"}, "values": {"band_gap_eV": 3.81, "gap_type": "indirect, but nearly direct", "valence_top_at": "zone-boundary point k = (1, 0, 0)", "conduction_bottom_at": "zone-boundary point k = (1, 0, −0.5)", "least_direct_gap_eV": 3.83, "least_direct_gap_at": "zone-boundary point k = (1, 0, 0)", "band_gap_with_spin_orbit_eV": 3.36, "least_direct_gap_with_spin_orbit_eV": 3.38}, "ground_state": {"method": "r²SCAN+rVV10", "program": "dft", "energy_above_hull_meV_per_atom": 13, "band_gap_eV": 3.4, "band_gap_with_spin_orbit_eV": 2.96, "magnetic_order": "none"}, "notes_on_the_results": {"notes": ["At their nearest, the two edges' k-points lie 0.29 Å⁻¹ apart."]}, "run_times": {"this_property": ["HSE06 single point with band energies, 2 runs (10 atoms): 12 s (10 k-points, bands at 1 k-point) and 22 s (16 k-points, bands at 5 k-points) on 16 vCPUs (Intel Xeon).", "HSE06+SOC single point with band energies (10 atoms, 10 k-points, bands at 1 k-point): 49 s on 32 vCPUs (Intel Xeon).", "Together these used 35 vCPU-minutes."]}}